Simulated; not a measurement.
{"material": "amorphous SiO₂/largely crystalline HfO₂ with an oxide layer of 75% Y and 25% Mg", "family": "dipole layers between amorphous silica and largely crystalline hafnia", "design": {"dopant": "Mg", "codopant": "Y", "share": 75}, "added_cations_1e14_per_cm2": {"Mg": 1.81, "Y": 5.44}, "method": "Learned potentials made this structure. NEP89 quenched the two films, and PET-MAD relaxed them, and then, with every mass set to 25 u, melted the middle of the stack at 5000 K, held it at 3200 K for 4.5 ps, cooled it to 1400 K in 9 ps and then to 100 K, and relaxed it. r²SCAN at 500 eV (PAW, Γ point, dipole correction) then relaxed it for up to 12 steps, towards 0.12 eV/Å. Atoms tagged 0 stayed where the potentials put them, and those tagged 2 moved as one body. The undoped stacks' and crystalline oxides' values were calculated beforehand in the DFT code, with the same PAW files. A threshold shift is the vacuum step of a blank, which is the same stack with a layer of HfO₂, less this stack's.", "check_against_measurements": "This method missed its check: for six elements, differences between mean shifts were 0.32 V off, where 0.25 was allowed and predicting no change gives 0.44. That supports a large change's direction, and not its size. The other quantities are unchecked. Measured with Y alone, in other stacks: −0.14 V for 0.1 nm of its oxide, and −0.22 V for 0.7 nm (Zheng et al., IEEE Transactions on Electron Devices, 2022).", "limits": "There is no silicon channel, gate metal or fixed charge, and the layer was put at the interface by hand. The potentials have no explicit long-range electrostatics. PET-MAD's energies favour large dipoles more than r²SCAN's do, so it probably exaggerates differences between layers. The slab's free faces can set its gap. The melt's height is fixed by an assumed volume for each oxide, which the added thickness mostly repeats.", "note": "This is one small glass. Its step scatters from glass to glass by 0.6 to 1.2 V, depending on the layer, so only the mean of many is a prediction. A state's shares are as the DFT code divides it among the atoms, and another division would give other shares.", "zero_of_the_shifts": "The blank only adds HfO₂ to HfO₂, which should shift nothing, yet its vacuum step lies 0.26 ± 0.05 V from that of the stack with no layer, for an unknown cause. So the zero of these shifts is unsure by about that much, and those from the blank were mostly more negative than the measured ones.", "threshold_shift_of_all_cells_V": {"mean": -0.417, "standard_error": 0.074, "cells": 127, "mean_from_the_stack_with_no_layer": -0.151}, "r2SCAN": {"vacuum_step_hafnia_less_silica_eV": -1.262, "slab_gap_eV": 3.754, "highest_filled_state_shares": {"O": 0.93, "Si": 0.0, "Hf": 0.06, "Mg": 0.0, "Y": 0.0}, "lowest_empty_state_shares": {"O": 0.51, "Si": 0.0, "Hf": 0.47, "Mg": 0.0, "Y": 0.01}, "threshold_shift_V": -0.413, "largest_force_left_eV_per_angstrom": 0.086, "dopants": {"Mg": {"effective_coordination_number": 3.9, "oxygen_bond_angstrom": 1.952, "share_of_its_oxygens_on_Si": 0.29, "share_of_its_oxygens_on_Hf": 0.71}, "Y": {"effective_coordination_number": 5.35, "oxygen_bond_angstrom": 2.269, "share_of_its_oxygens_on_Si": 0.27, "share_of_its_oxygens_on_Hf": 0.69}}, "Si_O_Si_bridges": 44, "oxygens_on_one_Si": 8, "O_O_bonds": 0}, "structure_from_the_learned_potentials": {"cell_angstrom": [10.5, 10.5, 29.0], "elements": "O O O Si O O O Si Si Si O O O O Si O O O O O O O O O O Si Si O O O Si Si O Si O O Si O O O Si Si Si O Si O O Si O O O O O O O O Si O Si O O Si Si O Si O Si Si O Si O O O Hf O O Hf O O Hf O O O Hf O O Hf Hf Hf O O Hf Hf O O O Hf Hf O O O O O O O Hf O Hf Hf Hf O O O O O O O Hf O O Hf O O Hf O Hf O O O Hf Hf O Hf O O O O O O O O Hf Hf O Mg O O O O O Y Y O O Y O O O Mg O Y Y Y", "tags": "1001110110101101100000101001101011100010000010100111001000101100001101112212211111121222211122112122221221111212122211112211211111112121122221211111111111111111111", "positions_angstrom": [[6.969, 9.769, 12.275], [8.244, 7.063, 5.166], [1.873, 1.411, 6.985], [2.196, 4.374, 10.682], [1.247, 3.462, 9.754], [3.72, 4.025, 10.426], [1.326, 9.439, 7.254], [7.26, 6.395, 10.888], [10.248, 2.9, 9.569], [7.905, 9.722, 8.461], [7.511, 10.224, 14.802], [9.821, 8.393, 6.444], [8.568, 6.856, 11.74], [2.503, 8.918, 12.277], [4.308, 3.884, 6.374], [0.91, 2.084, 13.831], [5.972, 3.12, 9.874], [9.495, 9.501, 8.791], [7.973, 9.884, 5.251], [5.726, 4.216, 5.651], [7.394, 2.097, 5.518], [3.8, 10.243, 7.479], [3.395, 1.971, 13.952], [7.485, 3.846, 7.568], [7.538, 6.041, 9.324], [7.238, 3.66, 5.955], [0.405, 1.994, 6.734], [2.477, 1.016, 11.676], [6.749, 5.039, 11.572], [1.698, 5.361, 7.721], [8.134, 10.032, 13.321], [2.68, 9.256, 8.102], [5.141, 3.306, 12.473], [2.999, 9.985, 11.202], [9.901, 2.103, 10.944], [7.784, 0.582, 7.581], [1.443, 4.853, 6.191], [3.001, 4.612, 5.68], [7.459, 2.404, 11.775], [8.394, 4.509, 5.176], [8.338, 4.94, 8.426], [3.43, 1.327, 7.375], [1.965, 6.646, 8.66], [0.536, 7.417, 8.717], [6.121, 9.248, 10.994], [4.382, 4.26, 7.978], [9.241, 4.158, 9.503], [0.031, 8.687, 7.847], [7.431, 8.528, 7.423], [2.446, 9.687, 9.674], [4.647, 9.89, 11.068], [9.056, 0.874, 13.127], [0.649, 3.451, 6.098], [0.347, 5.81, 5.387], [6.939, 9.811, 9.718], [4.195, 2.248, 6.287], [9.213, 5.822, 5.702], [9.158, 5.789, 7.329], [6.316, 3.486, 11.429], [9.852, 1.128, 5.854], [9.201, 8.786, 13.415], [2.198, 2.132, 12.839], [8.248, 0.815, 6.027], [3.086, 7.684, 8.042], [8.273, 8.459, 6.008], [10.147, 2.132, 8.13], [9.063, 7.108, 13.272], [4.504, 3.289, 9.254], [3.798, 1.894, 8.847], [8.974, 2.318, 12.282], [0.06, 6.527, 13.557], [6.17, 7.618, 10.957], [9.207, 0.996, 21.558], [5.283, 9.833, 22.259], [5.755, 5.856, 19.638], [4.009, 2.69, 23.457], [5.482, 6.154, 21.946], [5.938, 9.32, 20.135], [9.677, 7.814, 21.067], [2.413, 4.377, 19.715], [5.79, 2.54, 19.84], [8.727, 4.684, 18.418], [0.592, 2.282, 19.922], [2.903, 7.716, 23.203], [6.247, 4.093, 17.652], [1.115, 4.366, 21.763], [5.376, 2.62, 21.916], [7.836, 0.954, 23.094], [0.445, 6.363, 21.746], [6.334, 6.7, 16.993], [3.345, 9.927, 19.281], [6.937, 0.594, 19.422], [2.662, 4.369, 23.066], [3.464, 9.671, 23.651], [8.914, 3.839, 21.23], [7.333, 6.99, 20.917], [0.044, 2.565, 22.023], [1.975, 0.91, 18.98], [6.082, 8.102, 22.748], [6.931, 5.941, 23.444], [3.869, 4.274, 21.421], [6.397, 4.339, 21.539], [6.115, 2.668, 15.346], [8.797, 9.475, 23.057], [1.208, 8.311, 22.293], [10.13, 6.04, 17.844], [3.541, 5.043, 18.31], [4.588, 9.788, 17.599], [7.039, 4.124, 19.484], [8.058, 7.575, 22.618], [5.779, 0.998, 17.752], [9.205, 2.624, 23.576], [4.695, 10.012, 15.648], [1.532, 2.699, 23.628], [1.633, 6.125, 23.507], [1.187, 0.708, 22.088], [0.921, 7.689, 18.122], [6.665, 7.577, 19.067], [6.576, 9.215, 17.7], [1.488, 9.958, 15.007], [10.294, 9.804, 21.495], [3.936, 7.744, 21.545], [0.959, 9.644, 19.766], [4.72, 3.575, 14.373], [6.22, 0.011, 23.834], [4.217, 5.984, 16.538], [3.963, 7.795, 18.005], [8.663, 9.973, 19.577], [0.27, 0.793, 17.771], [2.533, 8.056, 19.398], [9.922, 2.81, 18.268], [9.751, 5.597, 16.04], [7.969, 4.267, 22.942], [3.066, 0.934, 17.212], [6.5, 0.892, 21.53], [1.873, 6.352, 20.277], [2.914, 6.861, 15.408], [6.73, 2.706, 23.424], [9.361, 6.0, 22.954], [3.886, 0.894, 21.58], [4.088, 5.982, 23.465], [9.961, 9.254, 18.285], [2.762, 1.09, 23.227], [3.074, 2.538, 19.334], [6.222, 0.792, 15.726], [1.997, 3.759, 12.254], [9.474, 9.396, 16.399], [8.162, 2.177, 18.885], [3.505, 4.014, 15.965], [5.456, 5.353, 14.947], [0.256, 4.234, 14.517], [1.714, 8.051, 14.057], [8.665, 7.51, 18.2], [2.096, 5.951, 10.186], [7.647, 8.268, 15.99], [9.24, 3.586, 13.233], [9.951, 2.826, 16.216], [7.968, 6.708, 14.405], [3.071, 0.504, 15.24], [0.784, 4.471, 18.437], [7.348, 4.884, 15.964], [10.324, 0.725, 15.381], [4.478, 2.857, 17.695]]}, "structure_after_r2SCAN": {"cell_angstrom": [10.5, 10.5, 29.0], "elements": "O O O Si O O O Si Si Si O O O O Si O O O O O O O O O O Si Si O O O Si Si O Si O O Si O O O Si Si Si O Si O O Si O O O O O O O O Si O Si O O Si Si O Si O Si Si O Si O O O Hf O O Hf O O Hf O O O Hf O O Hf Hf Hf O O Hf Hf O O O Hf Hf O O O O O O O Hf O Hf Hf Hf O O O O O O O Hf O O Hf O O Hf O Hf O O O Hf Hf O Hf O O O O O O O O Hf Hf O Mg O O O O O Y Y O O Y O O O Mg O Y Y Y", "tags": "1001110110101101100000101001101011100010000010100111001000101100001101112212211111121222211122112122221221111212122211112211211111112121122221211111111111111111111", "positions_angstrom": [[6.975, 9.709, 12.27], [8.244, 7.063, 5.166], [1.873, 1.411, 6.985], [2.239, 4.388, 10.641], [1.298, 3.498, 9.687], [3.768, 4.047, 10.407], [1.326, 9.439, 7.254], [7.258, 6.336, 10.844], [10.297, 2.932, 9.536], [7.905, 9.722, 8.461], [7.731, 10.164, 14.713], [9.821, 8.393, 6.444], [8.639, 6.783, 11.569], [2.544, 8.904, 12.229], [4.308, 3.884, 6.374], [0.966, 2.024, 13.701], [6.022, 3.095, 9.762], [9.495, 9.501, 8.791], [7.973, 9.884, 5.251], [5.726, 4.216, 5.651], [7.394, 2.097, 5.518], [3.8, 10.243, 7.479], [3.463, 1.944, 13.836], [7.485, 3.846, 7.568], [7.473, 6.013, 9.272], [7.238, 3.66, 5.955], [0.405, 1.994, 6.734], [2.533, 1.01, 11.577], [6.797, 4.958, 11.531], [1.698, 5.361, 7.721], [8.244, 9.953, 13.194], [2.68, 9.256, 8.102], [5.201, 3.124, 12.305], [3.031, 9.971, 11.158], [10.025, 2.106, 10.898], [7.784, 0.582, 7.581], [1.443, 4.853, 6.191], [3.001, 4.612, 5.68], [7.556, 2.324, 11.611], [8.394, 4.509, 5.176], [8.338, 4.94, 8.426], [3.43, 1.327, 7.375], [1.965, 6.646, 8.66], [0.536, 7.417, 8.717], [6.133, 9.189, 10.985], [4.382, 4.26, 7.978], [9.269, 4.179, 9.497], [0.031, 8.687, 7.847], [7.431, 8.528, 7.423], [2.437, 9.686, 9.656], [4.671, 9.846, 11.024], [9.151, 0.791, 12.961], [0.649, 3.451, 6.098], [0.347, 5.81, 5.387], [6.956, 9.768, 9.725], [4.195, 2.248, 6.287], [9.213, 5.822, 5.702], [9.158, 5.789, 7.329], [6.398, 3.399, 11.314], [9.852, 1.128, 5.854], [9.294, 8.696, 13.229], [2.266, 2.11, 12.742], [8.248, 0.815, 6.027], [3.086, 7.684, 8.042], [8.273, 8.459, 6.008], [10.147, 2.132, 8.13], [9.183, 7.017, 13.084], [4.524, 3.28, 9.236], [3.798, 1.894, 8.847], [9.044, 2.262, 12.191], [0.181, 6.432, 13.334], [6.175, 7.559, 10.97], [9.292, 0.924, 21.298], [5.368, 9.761, 21.999], [5.805, 5.797, 19.406], [4.094, 2.618, 23.197], [5.568, 6.081, 21.686], [6.034, 9.249, 19.884], [9.774, 7.745, 20.793], [2.498, 4.299, 19.492], [5.87, 2.472, 19.582], [8.773, 4.607, 18.112], [0.673, 2.184, 19.686], [2.988, 7.644, 22.943], [6.28, 4.045, 17.409], [1.2, 4.294, 21.504], [5.462, 2.548, 21.656], [7.922, 0.881, 22.834], [0.53, 6.29, 21.486], [6.488, 6.603, 16.788], [3.452, 9.843, 19.022], [7.044, 0.522, 19.188], [2.748, 4.297, 22.806], [3.549, 9.599, 23.392], [9.018, 3.776, 20.967], [7.432, 6.903, 20.653], [0.129, 2.492, 21.763], [2.072, 0.823, 18.743], [6.167, 8.03, 22.488], [7.016, 5.869, 23.184], [3.954, 4.201, 21.161], [6.482, 4.267, 21.279], [6.317, 2.575, 15.121], [8.882, 9.402, 22.797], [1.293, 8.239, 22.034], [10.231, 5.967, 17.653], [3.615, 4.952, 18.09], [4.697, 9.698, 17.35], [7.096, 4.065, 19.217], [8.143, 7.503, 22.358], [5.878, 0.908, 17.528], [9.29, 2.551, 23.316], [4.812, 9.955, 15.404], [1.617, 2.627, 23.368], [1.718, 6.052, 23.247], [1.272, 0.635, 21.828], [1.051, 7.585, 17.918], [6.75, 7.499, 18.82], [6.689, 9.134, 17.446], [1.586, 9.889, 14.864], [10.379, 9.731, 21.235], [4.021, 7.671, 21.285], [1.08, 9.557, 19.534], [4.887, 3.486, 14.21], [6.305, -0.062, 23.574], [4.41, 5.877, 16.365], [4.13, 7.698, 17.811], [8.779, 9.911, 19.322], [0.354, 0.718, 17.539], [2.673, 7.973, 19.188], [9.999, 2.732, 18.054], [9.94, 5.565, 15.838], [8.054, 4.195, 22.682], [3.174, 0.862, 16.996], [6.585, 0.82, 21.27], [1.992, 6.273, 20.06], [3.102, 6.775, 15.244], [6.815, 2.634, 23.164], [9.446, 5.927, 22.694], [3.971, 0.822, 21.32], [4.173, 5.909, 23.205], [10.094, 9.149, 18.07], [2.847, 1.017, 22.967], [3.146, 2.451, 19.125], [6.356, 0.706, 15.524], [2.034, 3.755, 12.203], [9.672, 9.227, 16.176], [8.229, 2.111, 18.636], [3.666, 3.925, 15.774], [5.642, 5.242, 14.751], [0.368, 4.175, 14.324], [1.81, 7.963, 13.976], [8.77, 7.438, 17.98], [2.124, 5.966, 10.18], [7.816, 8.135, 15.804], [9.244, 3.518, 13.174], [9.981, 2.775, 16.017], [8.108, 6.584, 14.213], [3.17, 0.423, 15.041], [0.838, 4.391, 18.258], [7.536, 4.713, 15.76], [10.395, 0.635, 15.217], [4.555, 2.744, 17.503]]}, "run_times": ["melt and quench of 2 cells with the learned potential PET-MAD, 64 runs (163 atoms): 2,088 to 6,359 s each on 4 vCPUs (AMD EPYC, Intel Xeon).", "r²SCAN relaxation, 127 runs (163 atoms): 118 to 863 s each on 16 vCPUs (AMD EPYC, Intel Xeon).", "HSE06 single point, 4 runs (163 atoms): 732 to 803 s each on 16 vCPUs (AMD EPYC, Intel Xeon)."]}